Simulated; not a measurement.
{"formula": "Ag3SBr", "space_group": "Cmcm", "property": "spin–orbit splittings at the band edges", "method": {"name": "r²SCAN with spin–orbit coupling", "program": "dft", "known_error": "In our tests on 11 semiconductors with no atom heavier than tellurium, r²SCAN's split-off energies were typically 5% under the measured ones (in Carrier and Wei, arXiv:cond-mat/0403409), while its gaps are usually too narrow, and its spin splittings have had only one test against measurement (Sakano et al., arXiv:1205.3005)."}, "notes": ["The bands, and so the gap, were made self-consistent with spin–orbit coupling, with no atom moved.", "The crystal has an inversion, which with time reversal keeps every level twofold, so no band's spins are split.", "Coordinates of k are in the reciprocal axes of the conventional cell.", "The remaining notes are on the crystal's structure and ground state.", "r²SCAN puts Cu's and Ag's filled d levels too high, so such a compound's gap is typically 0.6 to 1.1 eV too narrow, and can close."], "caution": "The crystal's structure or ground state is in some doubt; see the notes after the results.", "values": {"r²SCAN_gap_without_the_coupling_eV": 0.75, "r²SCAN_gap_with_the_coupling_eV": 0.69, "valence_top_at": "zone-boundary point k = (1, 0, 0)", "conduction_bottom_at": "Γ", "valence_spin_splitting_meV": 0, "valence_spin_splitting_coefficient_α_eV_Å": 0, "conduction_spin_splitting_meV": 0, "conduction_spin_splitting_coefficient_α_eV_Å": 0}, "measured": ["Measured on Ag3SBr (cubic anti-perovskite, Pm-3m): band gap 0.97 eV (film, photothermal deflection spectroscopy)."], "structure": {"cell": {"a": 9.629, "b": 9.574, "c": 9.78}, "sites": [["Ag", "8e", 0.1718, 0, 0], ["Ag", "8f", 0, 0.2945, -0.048], ["Ag", "8g", 0.2201, 0.2828, 0.25], ["S", "8d", 0.25, 0.25, 0], ["Br", "4c", 0, 0.4925, 0.25], ["Br", "4c", 0, 1.0099, 0.25]], "relaxed_in": "r²SCAN", "starting_structure": "a calculated one from the Materials Project"}, "ground_state": {"method": "r²SCAN", "program": "dft", "energy_above_hull_meV_per_atom": 33, "magnetic_order": "none"}, "notes_on_the_results": {"notes": ["Without the coupling, neither edge is a threefold level that lies clear of the other bands, so no split-off energy is given.", "The remaining notes are on the crystal's structure and ground state.", "The crystal's relaxation moved far from the starting structure.", "Another structure of this formula, one from the Materials Project in space group Fmm2, lies 17 meV per atom below the crystal."]}, "run_times": {"this_property": ["r²SCAN+SOC single point with band energies (20 atoms, 32 k-points, with a search for the band edges over many further k-points): 29 s on 16 vCPUs (AMD EPYC)."]}}